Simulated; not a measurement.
{"formula": "GaCr5Se8", "space_group": "F-43m", "property": "magnetic moments under pressure", "method": {"name": "r²SCAN, from cells of slightly less and more volume with the shape and atoms relaxed, at 0 K", "program": "dft", "known_error": "In our tests of r²SCAN on three strongly magnetic metals, the net moment's fall with pressure was within 12% of the measured one in two of them, but three times too small in YFe₂, and in 29 crystals whose d ln m/d ln V was 1 or more, another meta-GGA found no magnetic order in half, and typically differed by a factor of two in the rest."}, "notes": ["r²SCAN can give V, Cr or Mn moments that are too large, or that the real metal lacks, and may then make it far too soft. In one test, on ten metals in which a third or more of the atoms were of those elements and had at least 1 μB, three bulk moduli were 24 to 43% below the measured ones, and the rest within 18%.", "The remaining notes are on the crystal's structure and ground state.", "Without a U, r²SCAN can turn an insulating sulfide or selenide with moments into a metal, as r²SCAN did GaV₄S₈ in our tests, though most such metals had no gap in HSE06 either.", "r²SCAN can give a metal moments that are too large, or that the real one lacks, and can choose the wrong order.", "r²SCAN's large moments on Cr made several metals' volumes over 5% too large in our tests."], "structure": {"cell": {"a": 10.612}, "sites": [["Ga", "4a", 0, 0, 0], ["Cr", "4c", 0.25, 0.25, 0.25], ["Cr", "16e", 0.6218, 0.6218, 0.6218], ["Se", "16e", 0.385, 0.385, 0.385], ["Se", "16e", 0.8664, 0.8664, 0.8664]], "relaxed_in": "r²SCAN", "starting_structure": "a calculated one from the Alexandria database"}, "values": {"log_moment_slope_with_log_volume": 0.36, "hydrostatic_bulk_modulus_GPa": 75.8}, "ground_state": {"method": "r²SCAN", "program": "dft", "energy_above_hull_meV_per_atom": 6, "magnetic_order": "ferromagnetic"}, "notes_on_the_results": {"notes": ["With 2% less and more volume (steps of 0.02 in ln V), and the shape and atoms relaxed, in the same magnetic order, the pressure changes by +1.59 and −1.45 GPa, which is a bulk modulus of 75.8 GPa.", "The integral of the spin density's size, which is 1.39 μB per atom, changes by −0.71% when squeezed and by +0.72% when stretched, so d ln m/d ln V is 0.36. The net moment changes by −0.007 and +0.006 μB per formula unit."]}, "run_times": {"this_property": ["r²SCAN relaxation in a fixed cell, 3 runs (14 atoms, 7×7×7 k-mesh, spin-polarised): from 37 s (3 steps) to 42 s (2 steps) on 16 vCPUs (AMD EPYC), summing to 1.9 min."]}}